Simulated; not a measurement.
{"material": "amorphous SiO₂/largely crystalline HfO₂ with an oxide layer of 75% Ti and 25% Tc", "family": "dipole layers between amorphous silica and largely crystalline hafnia", "design": {"dopant": "Tc", "codopant": "Ti", "share": 75}, "added_cations_1e14_per_cm2": {"Tc": 1.81, "Ti": 5.44}, "method": "Learned potentials made this structure. NEP89 quenched the two films, and PET-MAD relaxed them, and then, with every mass set to 25 u, melted the middle of the stack at 5000 K, held it at 3200 K for 4.5 ps, cooled it to 1400 K in 9 ps and then to 100 K, and relaxed it. r²SCAN at 500 eV (PAW, Γ point, dipole correction) then relaxed it for up to 12 steps, towards 0.12 eV/Å. Atoms tagged 0 stayed where the potentials put them, and those tagged 2 moved as one body. The undoped stacks' and crystalline oxides' values were calculated beforehand in the DFT code, with the same PAW files. A threshold shift is the vacuum step of a blank, which is the same stack with a layer of HfO₂, less this stack's. In trials with Tc alone, no chain of bonds joined the silica to the hafnia in 8 of 11 cells. The shift of such a cell is that of two separate faces with the oxide between them, and not of a bonded gate stack.", "check_against_measurements": "This method missed its check: for six elements, differences between mean shifts were 0.32 V off, where 0.25 was allowed and predicting no change gives 0.44. That supports a large change's direction, and not its size. The other quantities are unchecked. No measured shift was compared for Tc. Measured with Ti alone, in other stacks: about +0.25 V for 1 nm of its oxide (Maeng et al., Applied Physics Letters 96, 082905, 2010).", "limits": "There is no silicon channel, gate metal or fixed charge, and the layer was put at the interface by hand. The potentials have no explicit long-range electrostatics. PET-MAD's energies favour large dipoles more than r²SCAN's do, so it probably exaggerates differences between layers. The slab's free faces can set its gap. The melt's height is fixed by an assumed volume for each oxide, which the added thickness mostly repeats.", "note": "This is one small glass. Its step scatters from glass to glass by 0.6 to 1.2 V, depending on the layer, so only the mean of many is a prediction. A state's shares are as the DFT code divides it among the atoms, and another division would give other shares.", "zero_of_the_shifts": "The blank only adds HfO₂ to HfO₂, which should shift nothing, yet its vacuum step lies 0.26 ± 0.05 V from that of the stack with no layer, for an unknown cause. So the zero of these shifts is unsure by about that much, and those from the blank were mostly more negative than the measured ones.", "threshold_shift_of_all_cells_V": {"mean": -0.349, "standard_error": 0.079, "cells": 114, "mean_from_the_stack_with_no_layer": -0.101}, "r2SCAN": {"vacuum_step_hafnia_less_silica_eV": -0.952, "slab_gap_eV": 0.778, "highest_filled_state_shares": {"Si": 0.0, "O": 0.94, "Hf": 0.06, "Ti": 0.0, "Tc": 0.0}, "lowest_empty_state_shares": {"Si": 0.0, "O": 0.47, "Hf": 0.03, "Ti": 0.0, "Tc": 0.5}, "threshold_shift_V": -0.209, "largest_force_left_eV_per_angstrom": 0.104, "dopants": {"Tc": {"effective_coordination_number": 4.22, "oxygen_bond_angstrom": 1.75, "share_of_its_oxygens_on_Si": 0.0, "share_of_its_oxygens_on_Hf": 0.78}, "Ti": {"effective_coordination_number": 4.26, "oxygen_bond_angstrom": 1.87, "share_of_its_oxygens_on_Si": 0.15, "share_of_its_oxygens_on_Hf": 0.6}}, "Si_O_Si_bridges": 45, "oxygens_on_one_Si": 6, "O_O_bonds": 0}, "structure_from_the_learned_potentials": {"cell_angstrom": [10.5, 10.5, 30.0], "elements": "Si Si O O Si O Si O Si Si O O O O O O Si O O Si O O Si O O O O O Si O O O O Si O O Si Si O O Si O Si Si O O Si Si O O O O O O Si O O O O O O O Si O O Si O Si Si O O Si O O O O O O Hf O Hf O O O Hf O O O O O O O Hf O O Hf O O O Hf O Hf Hf Hf Hf O Hf O Hf Hf O Hf O O O O O Hf O O Hf Hf O O Hf Hf O O O O O O O O O Hf Hf O O O Hf O Hf Hf O O Ti O O O O O O O Ti O O Tc O O Ti O Tc O O Ti O O Ti O Ti", "tags": "010100001110000111011110010011111110011000011100010101100011100111101110222111122111211111221222111121221221211221212112212121111211122211211112111111111111111111111111111", "positions_angstrom": [[4.026, 0.804, 6.109], [9.46, 3.076, 13.587], [7.85, 9.579, 5.263], [7.908, 6.283, 10.127], [6.425, 9.243, 6.021], [7.815, 1.216, 8.477], [9.622, 6.257, 5.938], [5.628, 2.714, 8.756], [4.569, 7.866, 12.122], [2.768, 2.495, 10.544], [1.382, 5.549, 11.631], [0.784, 2.546, 5.418], [5.471, 4.987, 5.469], [0.204, 5.222, 5.238], [9.85, 6.064, 7.557], [6.034, 7.457, 11.546], [7.182, 2.535, 9.2], [1.888, 10.036, 9.624], [6.724, 6.075, 7.53], [7.116, 5.434, 8.979], [10.44, 4.426, 9.741], [3.644, 3.814, 10.231], [0.523, 4.229, 11.254], [9.876, 7.841, 5.591], [8.093, 5.905, 5.429], [4.475, 9.498, 12.184], [2.8, 4.302, 5.357], [1.184, 4.244, 7.431], [7.556, 6.914, 11.602], [7.258, 2.4, 10.813], [1.622, 6.268, 9.12], [2.22, 2.048, 9.102], [8.059, 2.288, 13.322], [4.711, 4.032, 9.048], [5.664, 5.177, 9.656], [3.598, 0.368, 7.642], [8.024, 10.09, 8.386], [1.905, 6.755, 10.675], [4.506, 7.248, 13.637], [4.524, 2.376, 5.953], [1.084, 0.961, 5.721], [5.212, 10.276, 5.637], [9.383, 9.387, 5.833], [8.623, 9.556, 11.168], [9.815, 3.946, 12.27], [3.612, 1.306, 11.201], [1.238, 4.073, 5.819], [2.177, 0.593, 8.431], [4.113, 4.438, 7.61], [4.328, 8.094, 16.356], [6.049, 7.687, 5.622], [3.404, 7.23, 11.14], [2.629, 0.649, 5.241], [7.979, 9.265, 9.735], [7.156, 1.561, 12.197], [6.734, 9.429, 7.623], [9.28, 9.691, 7.438], [1.032, 0.646, 7.309], [7.845, 3.968, 8.756], [1.5, 2.937, 11.433], [1.522, 10.042, 12.412], [10.432, 10.447, 5.14], [4.257, 4.004, 6.053], [7.699, 0.089, 11.921], [7.818, 5.931, 12.887], [1.041, 9.605, 10.948], [0.916, 8.006, 10.898], [0.467, 5.274, 8.451], [4.257, 0.588, 12.521], [8.596, 8.141, 11.945], [3.324, 0.876, 13.784], [6.55, 6.152, 5.936], [5.489, 9.79, 24.048], [7.955, 8.37, 22.706], [2.939, 9.913, 24.161], [4.221, 2.699, 20.339], [7.3, 7.266, 17.97], [0.264, 1.21, 22.216], [7.298, 0.918, 16.128], [10.462, 9.941, 24.204], [9.791, 1.367, 23.852], [6.324, 5.221, 15.168], [0.188, 8.246, 22.119], [4.556, 6.6, 19.373], [9.558, 4.704, 23.719], [7.802, 10.285, 14.516], [10.048, 10.23, 10.855], [1.41, 6.633, 20.485], [7.315, 2.298, 20.35], [0.292, 4.74, 21.985], [3.05, 6.571, 24.089], [7.979, 4.518, 22.535], [2.516, 1.176, 19.824], [0.554, 3.03, 23.998], [8.424, 6.396, 24.179], [6.71, 9.975, 22.478], [7.102, 6.832, 20.635], [4.967, 3.615, 17.953], [5.328, 5.065, 21.913], [3.032, 6.638, 17.814], [5.519, 1.314, 22.243], [4.6, 8.567, 19.996], [4.194, 8.253, 23.6], [1.884, 3.026, 22.472], [4.023, 10.052, 16.993], [2.707, 8.28, 22.186], [1.595, 9.976, 22.555], [10.024, 3.463, 18.661], [4.246, 1.067, 23.852], [8.74, 1.855, 19.079], [2.796, 4.857, 18.973], [9.616, 8.046, 23.756], [0.364, 6.456, 24.06], [5.347, 8.233, 21.919], [2.784, 4.818, 22.245], [8.807, 5.324, 17.126], [5.772, 1.757, 24.86], [4.665, 4.622, 19.932], [0.17, 2.086, 14.014], [8.641, 2.976, 24.56], [6.92, 6.345, 22.662], [0.852, 4.731, 19.768], [8.03, 0.886, 23.13], [9.318, 5.472, 19.831], [4.313, 4.954, 23.754], [7.726, 9.318, 18.802], [4.069, 10.412, 20.548], [9.272, 0.04, 19.385], [5.563, 9.244, 18.4], [3.47, 3.031, 23.923], [6.697, 9.972, 20.482], [7.089, 7.589, 15.042], [3.969, 1.031, 18.362], [5.542, 6.783, 24.036], [2.724, 1.162, 22.331], [1.677, 6.48, 22.491], [5.602, 1.247, 19.911], [1.441, 10.0, 20.473], [6.002, 4.309, 24.54], [0.441, 8.978, 17.715], [1.394, 0.5, 14.13], [2.898, 8.479, 18.708], [0.596, 8.327, 19.651], [6.831, 2.824, 23.621], [9.216, 1.753, 16.879], [6.721, 4.805, 19.165], [8.741, 8.971, 15.193], [5.427, 0.371, 15.971], [7.03, 0.951, 18.227], [10.391, 9.892, 15.104], [4.508, 5.656, 16.559], [6.887, 2.99, 16.236], [1.986, 6.788, 16.013], [2.152, 0.073, 16.074], [0.378, 6.283, 16.4], [9.566, 7.053, 15.12], [9.032, 4.127, 14.778], [5.346, 3.935, 16.281], [1.187, 1.104, 18.296], [0.841, 6.404, 18.214], [5.287, 7.016, 15.268], [4.26, 3.087, 15.372], [7.866, 6.153, 19.195], [0.663, 4.45, 16.292], [5.662, 1.384, 12.754], [0.446, 0.083, 17.044], [1.568, 2.922, 20.435], [8.293, 9.625, 16.847], [8.07, 5.92, 14.686], [9.11, 7.977, 19.499], [9.6, 3.751, 16.769]]}, "structure_after_r2SCAN": {"cell_angstrom": [10.5, 10.5, 30.0], "elements": "Si Si O O Si O Si O Si Si O O O O O O Si O O Si O O Si O O O O O Si O O O O Si O O Si Si O O Si O Si Si O O Si Si O O O O O O Si O O O O O O O Si O O Si O Si Si O O Si O O O O O O Hf O Hf O O O Hf O O O O O O O Hf O O Hf O O O Hf O Hf Hf Hf Hf O Hf O Hf Hf O Hf O O O O O Hf O O Hf Hf O O Hf Hf O O O O O O O O O Hf Hf O O O Hf O Hf Hf O O Ti O O O O O O O Ti O O Tc O O Ti O Tc O O Ti O O Ti O Ti", "tags": "010100001110000111011110010011111110011000011100010101100011100111101110222111122111211111221222111121221221211221212112212121111211122211211112111111111111111111111111111", "positions_angstrom": [[4.026, 0.804, 6.109], [9.373, 3.099, 13.49], [7.85, 9.579, 5.263], [7.87, 6.303, 10.147], [6.425, 9.243, 6.021], [7.815, 1.216, 8.477], [9.622, 6.257, 5.938], [5.628, 2.714, 8.756], [4.487, 7.949, 12.056], [2.743, 2.527, 10.515], [1.345, 5.57, 11.62], [0.784, 2.546, 5.418], [5.471, 4.987, 5.469], [0.204, 5.222, 5.238], [9.85, 6.064, 7.557], [5.945, 7.514, 11.496], [7.184, 2.552, 9.182], [1.822, 10.046, 9.617], [6.724, 6.075, 7.53], [7.111, 5.446, 8.981], [10.428, 4.424, 9.72], [3.62, 3.842, 10.21], [0.498, 4.241, 11.23], [9.876, 7.841, 5.591], [8.093, 5.905, 5.429], [4.437, 9.572, 12.164], [2.8, 4.302, 5.357], [1.184, 4.244, 7.431], [7.454, 6.932, 11.607], [7.235, 2.469, 10.801], [1.611, 6.273, 9.107], [2.205, 2.058, 9.082], [8.044, 2.179, 13.277], [4.711, 4.032, 9.042], [5.663, 5.172, 9.655], [3.598, 0.368, 7.642], [8.024, 10.09, 8.386], [1.841, 6.784, 10.652], [4.337, 7.331, 13.563], [4.524, 2.376, 5.953], [1.084, 0.961, 5.721], [5.212, 10.276, 5.637], [9.383, 9.387, 5.833], [8.554, 9.548, 11.156], [9.739, 3.956, 12.179], [3.596, 1.338, 11.154], [1.238, 4.073, 5.819], [2.177, 0.593, 8.431], [4.113, 4.438, 7.61], [4.085, 8.186, 16.296], [6.049, 7.687, 5.622], [3.322, 7.324, 11.081], [2.629, 0.649, 5.241], [8.064, 9.189, 9.684], [7.08, 1.563, 12.127], [6.734, 9.429, 7.623], [9.28, 9.691, 7.438], [1.032, 0.646, 7.309], [7.846, 3.983, 8.741], [1.475, 2.951, 11.417], [1.546, 9.993, 12.375], [10.432, 10.447, 5.14], [4.257, 4.004, 6.053], [7.51, 0.087, 11.728], [7.64, 5.949, 12.889], [0.976, 9.596, 10.933], [0.8, 8.002, 10.847], [0.467, 5.274, 8.451], [4.202, 0.651, 12.499], [8.483, 8.167, 11.99], [3.229, 0.969, 13.731], [6.55, 6.152, 5.936], [5.17, 9.963, 23.87], [7.635, 8.544, 22.527], [2.62, 10.087, 23.983], [3.872, 2.848, 20.128], [7.107, 7.492, 17.747], [-0.044, 1.385, 22.052], [7.027, 0.996, 15.815], [10.143, 10.114, 24.026], [9.471, 1.54, 23.673], [6.004, 5.301, 15.017], [-0.116, 8.4, 21.944], [4.258, 6.743, 19.217], [9.238, 4.877, 23.54], [7.508, 10.234, 14.291], [9.989, 10.259, 10.976], [1.111, 6.782, 20.294], [6.886, 2.588, 20.035], [-0.028, 4.918, 21.785], [2.731, 6.744, 23.911], [7.66, 4.692, 22.356], [2.193, 1.35, 19.612], [0.235, 3.203, 23.82], [8.104, 6.57, 24.001], [6.391, 10.148, 22.3], [6.799, 7.1, 20.457], [4.719, 3.697, 17.778], [5.027, 5.233, 21.715], [2.765, 6.799, 17.661], [5.199, 1.488, 22.064], [4.266, 8.717, 19.849], [3.874, 8.426, 23.421], [1.564, 3.199, 22.294], [3.778, 10.156, 16.826], [2.387, 8.453, 22.007], [1.276, 10.15, 22.377], [9.729, 3.673, 18.441], [3.926, 1.24, 23.674], [8.342, 2.131, 18.795], [2.517, 4.999, 18.802], [9.297, 8.219, 23.578], [0.044, 6.63, 23.882], [5.045, 8.415, 21.744], [2.465, 4.991, 22.066], [8.398, 5.391, 16.71], [5.452, 1.93, 24.682], [4.371, 4.752, 19.765], [0.119, 2.184, 13.976], [8.322, 3.15, 24.382], [6.6, 6.518, 22.483], [0.571, 4.887, 19.571], [7.71, 1.06, 22.952], [9.03, 5.705, 19.536], [3.994, 5.127, 23.575], [7.469, 9.573, 18.623], [3.736, 10.57, 20.351], [8.94, 0.361, 19.163], [5.278, 9.412, 18.291], [3.151, 3.204, 23.744], [6.449, 10.223, 20.304], [6.877, 7.629, 15.036], [3.668, 1.17, 18.153], [5.223, 6.956, 23.857], [2.404, 1.335, 22.152], [1.358, 6.654, 22.312], [5.272, 1.392, 19.664], [1.109, 10.179, 20.287], [5.683, 4.483, 24.362], [0.138, 9.137, 17.562], [1.301, 0.562, 14.007], [2.576, 8.621, 18.574], [0.337, 8.487, 19.489], [6.512, 2.997, 23.442], [8.844, 2.003, 16.633], [6.43, 5.08, 18.964], [8.543, 9.048, 15.036], [5.191, 0.37, 15.756], [6.701, 1.135, 17.944], [10.156, 10.026, 14.916], [4.22, 5.769, 16.437], [6.386, 2.999, 15.806], [1.818, 6.994, 15.793], [1.915, 0.112, 15.933], [0.226, 6.457, 16.149], [9.354, 7.18, 14.973], [8.85, 4.161, 14.61], [4.986, 4.042, 16.099], [0.899, 1.291, 18.047], [0.602, 6.567, 17.979], [5.066, 7.114, 15.196], [3.76, 3.347, 15.23], [7.55, 6.419, 19.04], [0.49, 4.631, 16.098], [5.605, 1.455, 12.757], [0.156, 0.208, 16.85], [1.239, 3.082, 20.248], [8.109, 9.827, 16.658], [7.844, 5.956, 14.722], [8.822, 8.232, 19.371], [9.412, 3.904, 16.537]]}, "run_times": ["melt and quench of 2 cells with the learned potential PET-MAD, 64 runs (171 atoms): 2,274 to 5,690 s each on 4 vCPUs (AMD EPYC, Intel Xeon).", "r²SCAN relaxation, 128 runs (171 atoms): 137 to 883 s each on 16 vCPUs (AMD EPYC, Intel Xeon).", "HSE06 single point, 3 runs (171 atoms): 1,009 to 1,162 s each on 16 vCPUs (AMD EPYC)."]}